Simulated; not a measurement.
{"formula": "La4In3Ga", "space_group": "P4/mmm", "property": "plasma frequency and Fermi velocity", "method": {"name": "r²SCAN", "program": "The DFT code and BoltzTraP2 26.3.1", "known_error": "In our tests on 28 metals, its plasma frequencies missed the measured ones by 13% in the median and were mostly too high, most of all in the magnets Fe and FeSn, at 1.7 and 2.6 times the measured."}, "notes": ["BoltzTraP2 interpolated the bands from 225 irreducible k-points. The sums over the Fermi surface are at 300 K, without spin–orbit coupling. The plasma frequency is Drude's, unscreened. All electrons are taken to have one mean free path λ, which isn't calculated. Correlations that make electrons heavier are left out."], "caution": "The crystal's structure or ground state is in some doubt; see the notes after the results.", "values": {"plasma_frequency_eV": 3.06, "rms_fermi_velocity_1e5_m_per_s": 5.22, "resistivity_times_mean_free_path_1e-16_ohm_m2": 34.7, "lowest_plasma_frequency_eV": 2.69, "highest_plasma_frequency_eV": 3.23, "resistivity_times_mean_free_path_along_best_axis_1e-16_ohm_m2": 29.8, "resistivity_times_mean_free_path_along_worst_axis_1e-16_ohm_m2": 51.4}, "structure": {"cell": {"a": 3.89, "c": 15.821}, "sites": [["La", "2g", 0, 0, 0.1289], ["La", "2g", 0, 0, 0.3853], ["In", "1c", 0.5, 0.5, 0], ["In", "2h", 0.5, 0.5, 0.2567], ["Ga", "1d", 0.5, 0.5, 0.5]], "relaxed_in": "r²SCAN", "starting_structure": "a calculated one from the Alexandria database"}, "ground_state": {"method": "r²SCAN", "program": "dft", "energy_above_hull_meV_per_atom": 35, "magnetic_order": "none"}, "notes_on_the_results": {"notes": ["The plasma frequency is 3.23 eV in the ab plane and 2.69 along c, with a root mean square of 3.06. On their own k-mesh, these sums have 0.39 states per eV and atom at the Fermi level.", "The resistivity times λ is 29.8 × 10⁻¹⁶ Ω m² in the ab plane and 51.4 along c, with a harmonic mean of 34.7.", "The remaining notes are on the crystal's structure and ground state.", "Another structure of this formula, one built by analogy with a form of La₄GaSi₃, in space group Pmm2, lies 5 meV per atom below the crystal."]}, "run_times": {"this_property": ["r²SCAN single point with band energies, 2 runs (8 atoms, 196 k-points): 15 s (bands at 44 k-points) and 20 s (bands at 98 k-points) on 4 vCPUs (AMD EPYC).", "r²SCAN single point with band energies, 3 runs (8 atoms, 196 k-points): from 11 s (bands at 225 k-points) to 16 s (bands at 320 k-points) on 16 vCPUs (AMD EPYC), summing to 40 s.", "BoltzTraP2, band interpolation and Boltzmann transport, 3 runs (8 atoms, 9 bands): from 6 s (225 irreducible k-points) to 12 s (44 irreducible k-points) on 4 vCPUs (AMD EPYC), summing to 27 s.", "Together these used 15 vCPU-minutes."]}}